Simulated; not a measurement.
{"film": "amorphous In₂O₃", "defect": "two H in an oxygen vacancy", "series": "Pairs of H in oxygen vacancies in amorphous In₂O₃, from site to site", "method": "Plane-wave PAW DFT in our DFT code, at the one k-point (¼, ¼, ¼) and at the film's own fixed lattice. r²SCAN found the structures, with the middle of a smooth cutoff at 330 eV in the searches and then at 540 eV. HSE06, DD-PBE0 and HISS are single points at those structures, at 510 eV. DD-PBE0 has 1/ε∞ = 0.243 of exact exchange, by the film's calculated ε∞, and HISS is a double range-separated hybrid. An even number of electrons was relaxed without spin, and then tested for a lower magnetic state in r²SCAN, but in the hybrids only at saddles with a narrow gap. \"HSE06, relaxed\" is no single point, but has each structure converged again in HSE06. At each charge DFT relaxed starting structures about the site, and for a full shell that stayed there a learned potential proposed more. The lowest form at the site was taken, which needn't be the lowest in the cell. Where hops were searched, it then settled, step by step, into any lower minimum that it reaches with its electrons kept, either over less than 0.2 eV or, if that minimum is no hop away, by a way no higher than its lowest hop. Values are for the settled form unless they say otherwise. At charge 0 only forms with both H on metals were searched, and others may lie lower. At +2, which was searched less widely, the pair is H₂, or one H on metal with a hydroxyl near it. A formation energy has the Fermi level at the conduction edge, counts O from ½O₂ and H from ½H₂ at rest, and has Kumagai and Oba's correction for a charge's images. A level (q/q′) is the Fermi level at which those charges tie. Levels are counted from the same method's conduction edge in the perfect cell, with its atoms at rest, so a negative one is in the gap and a positive one in the band. That edge is at Γ, from a 2×2×2 mesh. Electrons that spread over more than a quarter of the atoms are the band's, and give no value. Atoms' shares and charges, lengths and harmonic wavenumbers are r²SCAN's. A free energy adds the ideal gas and three modes for each atom that comes or goes, and no other change in the film's vibrations or edges. To see whether the glass itself had relaxed, each full shell's form was undone, with any missing O put back in the best of up to 25 holes. A form one hop away wasn't, and may include such a gain. It's the end of one of the lowest few hops, and others may end lower. In, Ga and Zn count as bonded to O within 2.65, 2.35 and 2.5 Å, and to H within 2.45, 2.2 and 2.25. A bond to O is broken or made if it passes that by 0.15 Å on both sides. Coordinates are in Å from the O, the vacant site, the H or the middle of two H.", "film's_making": "The film is modelled by 7 cubic, periodic and stoichiometric cells of 180 atoms, with no surface and no hydrogen of their own. A learned potential cooled each from a melt, at 30 K/ps from 1,900 to 700 K, at no pressure. Most compositions were cooled more slowly, but those like this one then tend to crystallise. 5 more of this film's cells were dropped for beginning to crystallise. r²SCAN relaxed the cells to zero pressure, though a cube keeps a shear stress of about 1 GPa, and aged them: it put a vacancy (neutral, and +2) or a proton at each O, or a hydride beside each metal atom, relaxed, undid that and relaxed again, and kept any form that was over 0.04 eV lower with no O–O or metal–metal bond. A wider search can still find lower ones. A sputtered or ALD film isn't made so, and its structure may differ.", "known_errors": "At 34 sites r²SCAN's search was repeated with twice the effort and another seed. Of their 60 forms, 49 kept their energy within 0.05 eV. Seven came out lower, by up to 0.4 eV (about 30% of r²SCAN's gap), and four higher, by up to 0.75. Forms in five compositions were relaxed again in cells eight times as large, in r²SCAN at the lower cutoff and with no new search. Some bare vacancies then gave their electrons to the band, and fell by 0.4 to 1.5 eV (30% of r²SCAN's gap or more), so the small cell can hold forms that a film wouldn't. They were all three neutral ones whose filled level lay within 0.3 eV of the conduction edge, three of 13 from there to 0.7, and seven of nine at +1 within 0.6, but none of 13 deeper forms. With electrons kept at the defect, 39 levels moved by 0.05 eV (root mean square; 4% of that gap), and 81 formation energies by 0.06, but 20 others, in which more than five atoms move over 0.5 Å, by 0.18 (15%). At the same structures, 16 r²SCAN levels differed in VASP by 0.04 eV, and 40 formation energies by 0.07 (root mean squares; 3 and 5% of the gap). From each method's conduction edge, 29 levels lay on average 0.57 eV higher in r²SCAN than in the RPA with G₀W₀'s edge, and 0.40 higher in HSE06 (19 and 14% of G₀W₀'s gap). DD-PBE0's and HISS's differed from the RPA's by 2 and 5% of it (root mean squares), though their gaps are 17% wider.", "lab_check": "We found no measured thermodynamic level or formation energy of this defect in an amorphous film, so those and their trends with composition are unchecked. HSE06's gap of amorphous InGaZnO₄ is 21% under measured ones, and DD-PBE0's and HISS's are 8 to 9% over.", "cell": {"atoms": "In72 O108", "side_Å": 13.59, "film's_density_g/cm³": 6.77}, "site": "cell 7, site 129 (In4), an O that was chosen at random, apart from its cell's others", "that_O_in_the_perfect_film": {"its_metals_(and_how_many_O_each_has)": "In at 2.09 Å (6 O), In at 2.14 Å (6 O), In at 2.21 Å (5 O), In at 2.27 Å (6 O)", "Bader_charge_e": -1.3, "electron's_potential_energy_over_the_mean_at_O_eV": 0.04, "atoms_within_3.5_Å_xyz": "O 0.00 0.00 0.00; In -1.48 -0.44 1.40; In -0.89 -0.57 -1.86; In 1.23 -1.83 0.15; In 1.64 1.34 -0.83; O 0.66 0.59 -2.54; O 0.18 -1.89 1.96; O -2.49 -1.32 -0.56; O 2.78 -0.55 -0.51; O 0.27 -2.46 -1.62; O -1.15 1.50 2.35; O 2.27 1.61 1.21; O 0.43 3.14 -0.69; O -2.34 1.15 -2.00; In 0.91 2.10 2.65"}, "cell's_gap_eV": {"r²SCAN": 1.05, "HSE06": 2.04, "DD-PBE0": 2.67, "HISS": 3.0, "HSE06, relaxed": 2.14}, "calculated_static_permittivity_in_the_correction": 15.9, "charges": [{"charge": "+2", "starting_structures": "31, of which 3 went to another place or bonding", "hydrogen_is": "one H on metal and a hydroxyl", "hydrogen": [{"nearest_O_Å": 2.658, "its_metals": "In at 1.96 Å (5 O), In at 2.00 Å (5 O)", "other_H_Å": 3.238, "Bader_charge_e": -0.5}, {"nearest_O_Å": 0.977, "next_O_Å": 2.32, "between_those_O_Å": 2.88, "nearest_O's_metals": "In at 2.32 Å (6 O), In at 2.32 Å (5 O), In at 2.38 Å (5 O)", "other_H_Å": 3.238, "Bader_charge_e": 0.6}], "from_the_chosen_site_Å": 1.43, "film's_change": {"furthest_move": "O by 0.47 Å", "bonds_broken": "1 In–O", "bonds_made": "2 In–O"}, "atoms_within_3.5_Å_xyz": "O 0.09 -1.48 -0.56; H -0.77 0.97 1.05; H 0.77 -0.97 -1.05; In -1.42 0.36 -0.74; O 0.27 1.28 -1.39; In 1.04 -1.28 1.54; O 2.24 0.16 0.57; In 1.28 2.20 0.19; O -2.91 -0.51 0.51; O -0.40 -0.94 2.98; In -2.00 0.40 2.46; O -1.96 -0.70 -2.52", "H's_wavenumbers_cm⁻¹": [3579, 1238, 1018, 967, 743, 597], "formation_energy_eV": {"r²SCAN": 1.79, "HSE06": 1.88, "DD-PBE0": 2.44, "HISS": 2.91, "HSE06, relaxed": 1.95}, "of_which_the_images'_correction_in_r²SCAN_eV": 0.34, "to_add_for_a_free_energy_eV": {"for its O, against 0.2 bar of O₂": {"100 °C": -0.39}, "for its H, against 0.05 bar of H₂": {"100 °C": 0.74}, "note": "Those two gases can't be in equilibrium together. In H₂, water sets a far lower potential for O, which wasn't calculated."}}, {"charge": "+1", "starting_structures": "2, of which 2 gave electrons to the conduction band", "no_form": "r²SCAN found none here, and the hybrids weren't tried."}, {"charge": "0", "starting_structures": "39, of which 2 went to another place or bonding", "hydrogen_is": "two H on metals", "hydrogen": [{"nearest_O_Å": 2.434, "its_metals": "In at 1.99 Å (4 O), In at 2.02 Å (5 O), In at 2.17 Å (5 O)", "other_H_Å": 2.124, "Bader_charge_e": -0.51}, {"nearest_O_Å": 2.466, "its_metals": "In at 1.81 Å (4 O), In at 2.27 Å (5 O)", "other_H_Å": 2.124, "Bader_charge_e": -0.47}], "from_the_chosen_site_Å": 0.79, "film's_change": {"furthest_move": "O by 0.36 Å"}, "atoms_within_3.5_Å_xyz": "H 0.66 -0.83 0.07; H -0.66 0.83 -0.07; In -0.86 -0.89 1.40; In -0.32 -1.05 -1.85; O -1.81 -1.75 -0.46; O -0.51 0.99 2.41; O 1.23 0.17 -2.35; In -0.83 2.28 -1.13; In 2.40 0.97 -0.82; O -1.84 0.48 -2.22; In 1.86 -2.42 0.17; O 1.18 2.74 -0.66; O 0.81 -2.32 1.99; O -2.88 0.04 1.31; O 2.77 0.96 1.26; O 0.81 -2.89 -1.60; In -3.32 -0.15 -0.80", "H's_wavenumbers_cm⁻¹": [1593, 1151, 1026, 837, 769, 588], "formation_energy_eV": {"r²SCAN": 4.56, "HSE06": 4.38, "DD-PBE0": 4.37, "HISS": 4.68, "HSE06, relaxed": 4.37}, "a_lower_form_one_hop_away": {"hop": "H moves among the metals", "barrier_in_r²SCAN_eV": 0.67, "formation_energy_eV": {"r²SCAN": 4.02, "HSE06": 3.95, "DD-PBE0": 3.94, "HISS": 4.24, "HSE06, relaxed": 3.95}}, "to_add_for_a_free_energy_eV": {"for its O, against 0.2 bar of O₂": {"100 °C": -0.39}, "for its H, against 0.05 bar of H₂": {"100 °C": 0.6, "250 °C": 0.84}, "note": "Those two gases can't be in equilibrium together. In H₂, water sets a far lower potential for O, which wasn't calculated."}}], "level_(+2/0)_from_the_conduction_edge_eV": {"r²SCAN": 1.38, "HSE06": 1.25, "DD-PBE0": 0.97, "HISS": 0.89, "HSE06, relaxed": 1.21}, "that_level_with_the_lower_forms_one_hop_away_eV": {"r²SCAN": 1.11, "HSE06": 1.03, "DD-PBE0": 0.75, "HISS": 0.67, "HSE06, relaxed": 1.0}, "stable_charge_at_the_conduction_edge,_before_any_hop": {"r²SCAN": "+2", "HSE06": "+2", "DD-PBE0": "+2", "HISS": "+2", "HSE06, relaxed": "+2"}, "those_methods_agree_on_it": true, "formation_energy_of_this_site's_vacancy_with_no_H,_before_any_settling_elsewhere,_by_charge_eV": {"+2": {"r²SCAN": 2.61, "HSE06": 2.62, "DD-PBE0": 3.19, "HISS": 3.71, "HSE06, relaxed": 2.69}, "0": {"r²SCAN": 3.47, "HSE06": 3.22, "DD-PBE0": 3.23, "HISS": 3.68, "HSE06, relaxed": 3.22}}, "energy_of_filling_it_from_H₂,_for_each_H,_with_electrons_at_the_conduction_edge_eV": {"from charge 0 to 0": {"r²SCAN": 0.54, "HSE06": 0.58, "DD-PBE0": 0.57, "HISS": 0.5, "HSE06, relaxed": 0.58}, "from charge +2 to 0": {"r²SCAN": 0.97, "HSE06": 0.88, "DD-PBE0": 0.59, "HISS": 0.49, "HSE06, relaxed": 0.84}}, "note_on_the_runs": "A run of rough relaxations has up to four, with the time of all and the steps of the longest.", "run_times": ["rough r²SCAN relaxations of a search, in our DFT code, 23 runs (180 to 181 atoms): 47 to 491 s each on 8 vCPUs (AMD EPYC).", "relaxations with a learned potential, and not DFT, 2 runs (181 atoms): 4 s each on one shared H100.", "r²SCAN relaxation and single point, in our DFT code, 2 runs (181 atoms): 274 to 287 s each on 8 vCPUs (AMD EPYC).", "single points in HSE06, DD-PBE0, HISS, with the search for lower states, in our DFT code, 3 runs (180 to 181 atoms): 44 to 49 s each on one H200.", "HSE06 relaxation and single point, in our DFT code, 2 runs (181 atoms): 27 to 29 s each on one H200.", "r²SCAN force constants by finite differences, in our DFT code, 3 runs (180 to 181 atoms): 282 to 863 s each on 8 vCPUs (AMD EPYC).", "the molecule O₂ in each method, in our DFT code (2 atoms): 53 s on one H200.", "the molecule H₂ in each method, in our DFT code (2 atoms): 69 s on one H200.", "r²SCAN relaxation and single point, in our DFT code (180 atoms): 17 s on one H200.", "HSE06 relaxation and single point, in our DFT code (180 atoms): 21 s on one H100.", "single points in r²SCAN, HSE06, DD-PBE0, HISS, with the search for lower states, in our DFT code (180 atoms): 144 s on one H200.", "single points in HSE06, with the search for lower states, in our DFT code (180 atoms): 45 s on one H200."]}